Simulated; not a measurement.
{"formula": "Ni3Sb4O6F6", "space_group": "I-43m", "property": "phonon spectrum", "method": {"name": "harmonic phonons by finite displacements in r²SCAN+U", "program": "Our DFT code for the forces and phonopy 4.13 for the interpolation, with our own scripts for the force constants and sums", "known_error": "In our tests of r²SCAN, 11 of 136 crystals with a measured structure had an imaginary mode, and in 7 crystals whose lowest mode was at 20i to 73i cm⁻¹, VASP's lay within 9 cm⁻¹ of it."}, "notes": ["The LO–TO splitting is from Born charges and ε∞ found by perturbation theory in our DFT code with PBEsol+U, on the crystal as relaxed in PBEsol+U, with a U of 6.2 eV on Ni, so the longitudinal modes and the highest frequency are less sure than the rest.", "The optical frequencies at Γ are without the shift of the longitudinal modes.", "The zone's boundary is listed only where a wave doubles the cell.", "A negative frequency is an imaginary one.", "The values leave out spin–orbit coupling.", "The remaining notes are on the crystal's structure and ground state.", "In our tests on oxides of divalent Mn or Ni, the gap in r²SCAN with a U was mostly too narrow, by up to 1.8 eV.", "r²SCAN+U can choose the wrong magnetic order, or give one to a crystal that really has none."], "caution": "Some of these results are doubtful; see the notes after them.", "values": {"has_imaginary_modes": null, "highest_frequency_cm-1": 769, "optical_frequencies_at_gamma_cm-1": [-9, -9, -9, 109, 109, 109, 110, 110, 110, 158, 158, 158, 166, 166, 166, 176, 176, 176, 184, 184, 184, 185, 185, 203, 203, 203, 251, 275, 275, 275, 280, 280, 280, 301, 301, 301, 357, 387, 387, 418, 418, 418, 500, 500, 500, 524, 524, 571, 591, 591, 591, 722, 722, 722], "highest_longitudinal_frequency_at_gamma_cm-1": 769, "frequencies_at_zone_boundary_cm-1": {"H": [-11, -11, -11, 66, 66, 66, 77, 77, 77, 129, 129, 129, 130, 130, 130, 173, 173, 173, 182, 182, 182, 187, 187, 187, 197, 197, 224, 224, 224, 258, 258, 258, 262, 275, 275, 275, 308, 308, 308, 371, 371, 417, 417, 417, 468, 500, 500, 500, 507, 507, 580, 591, 591, 591, 740, 740, 740], "N": [55, 65, 65, 67, 74, 81, 82, 92, 93, 108, 122, 129, 137, 137, 146, 147, 149, 169, 169, 172, 183, 187, 191, 195, 200, 204, 222, 225, 234, 240, 242, 251, 264, 270, 284, 285, 303, 307, 317, 376, 392, 409, 412, 418, 419, 466, 500, 523, 528, 538, 583, 591, 592, 592, 723, 732, 759]}, "dispersion_cm-1": {"(ζ, 0, 0)": {"ζ = 0": [-9, -9, -9, 0, 0, 0, 109, 109, 109, 110, 110, 132, 158, 158, 158, 166, 166, 168, 176, 176, 183, 184, 184, 185, 185, 191, 203, 203, 203, 251, 275, 275, 280, 280, 280, 287, 301, 301, 318, 357, 387, 387, 418, 418, 436, 500, 500, 524, 524, 528, 571, 591, 591, 591, 722, 722, 769], "ζ = 1/2*": [10, 45, 45, 68, 68, 73, 89, 89, 101, 112, 112, 124, 139, 139, 148, 160, 160, 174, 174, 176, 177, 182, 186, 191, 191, 200, 223, 223, 227, 245, 253, 264, 264, 274, 274, 285, 308, 308, 311, 367, 396, 398, 418, 418, 425, 500, 500, 508, 520, 532, 579, 588, 592, 592, 733, 733, 753], "ζ = 1": [-11, -11, -11, 66, 66, 66, 77, 77, 77, 129, 129, 129, 130, 130, 130, 173, 173, 173, 182, 182, 182, 187, 187, 187, 197, 197, 224, 224, 224, 258, 258, 258, 262, 275, 275, 275, 308, 308, 308, 371, 371, 417, 417, 417, 468, 500, 500, 500, 507, 507, 580, 591, 591, 591, 740, 740, 740]}, "(ζ, ζ, 0)": {"ζ = 0": [-9, -9, -9, 0, 0, 0, 109, 109, 109, 110, 110, 132, 158, 158, 158, 166, 166, 168, 176, 176, 183, 184, 184, 185, 185, 191, 203, 203, 203, 251, 275, 275, 280, 280, 280, 287, 301, 301, 318, 357, 387, 387, 418, 418, 436, 500, 500, 524, 524, 528, 571, 591, 591, 591, 722, 722, 769], "ζ = 1/4*": [38, 38, 42, 43, 55, 61, 100, 102, 105, 109, 116, 132, 144, 147, 153, 155, 156, 167, 169, 170, 175, 180, 190, 196, 200, 202, 203, 216, 218, 252, 261, 267, 271, 273, 280, 285, 304, 305, 317, 365, 394, 395, 413, 418, 429, 484, 500, 522, 530, 533, 577, 590, 591, 591, 722, 728, 764], "ζ = 1/2": [55, 65, 65, 67, 74, 81, 82, 92, 93, 108, 122, 129, 137, 137, 146, 147, 149, 169, 169, 172, 183, 187, 191, 195, 200, 204, 222, 225, 234, 240, 242, 251, 264, 270, 284, 285, 303, 307, 317, 376, 392, 409, 412, 418, 419, 466, 500, 523, 528, 538, 583, 591, 592, 592, 723, 732, 759]}, "(ζ, ζ, ζ)": {"ζ = 0": [-9, -9, -9, 0, 0, 0, 109, 109, 109, 110, 110, 132, 158, 158, 158, 166, 166, 168, 176, 176, 183, 184, 184, 185, 185, 191, 203, 203, 203, 251, 275, 275, 280, 280, 280, 287, 301, 301, 318, 357, 387, 387, 418, 418, 436, 500, 500, 524, 524, 528, 571, 591, 591, 591, 722, 722, 769], "ζ = 1/2*": [68, 68, 68, 71, 71, 72, 72, 72, 114, 122, 122, 122, 136, 136, 136, 145, 145, 179, 185, 185, 190, 190, 190, 198, 198, 198, 219, 219, 219, 243, 243, 243, 250, 284, 284, 293, 305, 305, 305, 392, 392, 392, 421, 421, 421, 466, 466, 537, 537, 537, 590, 594, 594, 594, 736, 736, 736], "ζ = 1": [-11, -11, -11, 66, 66, 66, 77, 77, 77, 129, 129, 129, 130, 130, 130, 173, 173, 173, 182, 182, 182, 187, 187, 187, 197, 197, 224, 224, 224, 258, 258, 258, 262, 275, 275, 275, 308, 308, 308, 371, 371, 417, 417, 417, 468, 500, 500, 500, 507, 507, 580, 591, 591, 591, 740, 740, 740]}}, "density_of_states": {"bin_width_cm-1": 40, "percent_of_modes": [1, 9, 7, 10, 15, 8, 9, 8, 0, 4, 6, 1, 3, 4, 7, 0, 0, 0, 5, 0], "percent_imaginary": "<0.1"}, "mean_frequency_cm-1": null, "zero_point_energy_meV_per_atom": null, "vibrational_entropy_J_per_K_mol_atoms": null, "isochoric_heat_capacity_J_per_K_mol_atoms": null}, "structure": {"cell": {"a": 8.104}, "sites": [["Ni", "6b", 0, 0.5, 0.5], ["Sb", "8c", 0.1622, 0.1622, 0.1622], ["O", "12e", 0.251, 0, 0], ["F", "12d", 0.25, 0.5, 0]], "relaxed_in": "r²SCAN+U (U = 2.4 eV on Ni)", "starting_structure": "a measured one from the Crystallography Open Database"}, "ground_state": {"method": "r²SCAN+U", "program": "our DFT code", "energy_above_hull_meV_per_atom": 0, "magnetic_order": "antiferromagnetic"}, "notes_on_the_results": {"notes": ["The force constants are from frozen waves at 3 distinct wavevectors, on a superlattice that is at least 14 Å across. One more wave was calculated, where the interpolation was imaginary.", "It isn't settled whether any mode is imaginary. The lowest calculated mode is 11i cm⁻¹ at H. That mode's stiffness is within the calculation's noise of zero. It has 48% of its kinetic energy on F, 39% on Sb and 12% on O. F moves furthest.", "The sums over the modes don't count as values, since they need every mode to be real, which is in doubt. With every imaginary mode taken as a real one of the same size, the sums over the zone give a mean frequency of 287 cm⁻¹, a zero-point energy of 53.4 meV per atom, and at 298 K an entropy of 25.4 and a heat capacity of 20.6 J/(K·mol of atoms). The lowest gap in the spectrum runs from 293 to 301 cm⁻¹.", "The forces are those of its calculated antiferromagnetic order at 0 K.", "The dispersion's lines are in the reciprocal axes of the conventional cell, and run from Γ up to the wave that doubles the primitive cell. A point with * is interpolated, which is least sure for the lowest branches, and can make a real mode imaginary. At ζ = 0 the longitudinal modes have their shift for that direction. Here the interpolation may well make the lowest modes too soft."]}, "run_times": {"this_property": ["Our DFT code, r²SCAN+U single point (38 atoms, 16 k-points, spin-polarised): 51 s on 4 vCPUs (AMD EPYC).", "Our DFT code, r²SCAN+U single point, 37 runs (spin-polarised): from 17 s (38 atoms, 16 k-points) to 4.6 min (190 atoms, 9 k-points) on 16 vCPUs (AMD EPYC), summing to 48 min.", "Our DFT code, PBEsol+U single point (38 atoms, 3×3×3 k-mesh, spin-polarised): 25 s on 4 vCPUs (AMD EPYC).", "Our DFT code, PBEsol+U single point (38 atoms, 5×5×5 k-mesh, spin-polarised): 18 s on 16 vCPUs (AMD EPYC).", "Our DFT code, PBEsol+U relaxation (38 atoms, 3×3×3 k-mesh, spin-polarised, 6 steps): 17 s on 16 vCPUs (AMD EPYC).", "Our DFT code, PBEsol+U single point with band energies, 2 runs (38 atoms, 5×5×5 k-mesh, spin-polarised): 77 s (bands at 15 k-points) and 83 s (bands at 26 k-points) on 16 vCPUs (AMD EPYC).", "Our DFT code, PBEsol+U DFPT permittivity and Born charges with their ground state (38 atoms, 3×3×3 k-mesh, 4×4×4 k-mesh for the field's response in a reduced basis, spin-polarised): 7.0 min on 16 vCPUs (AMD EPYC).", "phonopy, phonon spectrum and thermal properties from given force constants (19 atoms): 3 s on 4 vCPUs (AMD EPYC).", "phonopy, phonon density of states from given force constants (19 atoms): 3 s on 4 vCPUs (AMD EPYC).", "phonopy, phonon dispersion from given force constants (19 atoms): 2 s on 4 vCPUs (AMD EPYC).", "Together these used 16 vCPU-hours."]}}